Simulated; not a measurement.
{"formula": "Ge8Se7S", "space_group": "P-1", "property": "quasiparticle band gap", "method": {"name": "G₀W₀ from r²SCAN, without phonons or spin–orbit coupling, but for the values that name the coupling", "program": "dft", "known_error": "In our tests on 44 semiconductors without heavy atoms, none an oxide, G₀W₀ from r²SCAN missed the measured band gap by 0.15 eV on average, and was more often too wide."}, "notes": ["Whether the gap is direct is left open, since the calculated cell is nearly 4 copies of a smaller one, whose bands it folds together.", "For the gap with spin–orbit coupling, each band edge is moved as the coupling moves it in r²SCAN.", "The DFT code gives the quasiparticle levels, and our own scripts extrapolate them in plane waves and k-points and interpolate them onto a denser mesh of k-points."], "values": {"band_gap_eV": 1.6, "gap_type": null, "least_direct_gap_eV": null, "numerical_error_eV": 0.06, "quasiparticle_weight_at_valence_top": 0.77, "quasiparticle_weight_at_conduction_bottom": 0.78, "gap_between_the_same_states_in_r²SCAN_eV": 1.1, "gap_between_the_same_states_with_bare_exchange_eV": 5.9, "band_gap_with_spin_orbit_eV": 1.58}, "structure": {"cell": {"a": 8.805, "b": 8.805, "c": 11.539, "alpha": 73.81, "beta": 73.65, "gamma": 62.17}, "sites": [["Ge", "2i", 0.088, 0.2162, 0.1227], ["Ge", "2i", 0.0898, 0.4721, 0.6256], ["Ge", "2i", 0.1533, 0.0244, 0.8768], ["Ge", "2i", 0.1587, 0.7781, 0.3762], ["Ge", "2i", 0.3332, 0.7267, 0.6297], ["Ge", "2i", 0.3495, 0.4641, 0.1214], ["Ge", "2i", 0.4004, 0.2845, 0.8785], ["Ge", "2i", 0.409, 0.0274, 0.3754], ["Se", "2i", 0.0305, 0.5211, 0.1459], ["Se", "2i", 0.1023, 0.0964, 0.3512], ["Se", "2i", 0.1471, 0.1537, 0.6481], ["Se", "2i", 0.2808, 0.7701, 0.1469], ["Se", "2i", 0.358, 0.3437, 0.3496], ["Se", "2i", 0.3936, 0.4076, 0.6505], ["Se", "2i", 0.4698, 0.9778, 0.8529], ["S", "2i", 0.2156, 0.7361, 0.8467]], "relaxed_in": "r²SCAN+rVV10", "starting_structure": "an ordered model of a disordered alloy, made by putting other elements into a structure from the Materials Project or the Crystallography Open Database and relaxing it with the learned potential PET-OMat"}, "ground_state": {"method": "r²SCAN+rVV10", "program": "dft", "energy_above_hull_meV_per_atom": 30, "band_gap_eV": 1.07, "magnetic_order": "none"}, "notes_on_the_results": {"notes": ["G₀W₀ starts from r²SCAN without rVV10, whose gap on this structure is 1.10 eV.", "On 8 k-points, with the screening and the empty bands cut off at 100 eV, G₀W₀'s gap is an unconverged 1.39 eV. Extrapolating the mesh, from 4 and 8 points, changes that by +0.02 eV. Extrapolating the basis, by runs with harder PAW files and cutoffs of up to 260 eV on a coarser mesh, and by a remainder that is fitted to higher cutoffs in small cells, changes it by +0.18 eV. The numerical error is about ±0.06 eV, mostly from the basis.", "Spin–orbit coupling changes r²SCAN's gap by under 0.02 eV."]}, "run_times": {"this_property": ["G₀W₀@r²SCAN quasiparticle energies with their ground state, 2 runs (32 atoms): 56 s (4 k-points, 1,927 bands, 100 eV screening cutoff) and 88 s (1 k-point, 3,828 bands, 165 eV screening cutoff) on 16 vCPUs (AMD EPYC).", "G₀W₀@r²SCAN quasiparticle energies with their ground state, 2 runs (32 atoms): 50 s (2×2×2 k-mesh, 1,927 bands, 100 eV screening cutoff) and 1.7 min (1 k-point, 7,346 bands, 260 eV screening cutoff) on 60 vCPUs (AMD EPYC).", "G₀W₀@r²SCAN quasiparticle energies with their ground state, 2 runs (32 atoms, 1 k-point): 48 s (1,927 bands, 100 eV screening cutoff) and 95 s (2,056 bands, 105 eV screening cutoff) on 4 vCPUs (Intel Xeon).", "r²SCAN single point, 2 runs (32 atoms): 56 s (18 k-points) and 95 s (60 k-points) on 4 vCPUs (Intel Xeon).", "r²SCAN single point with band energies (32 atoms, 18 k-points, bands at 68 k-points): 4 s on one H100 GPU.", "r²SCAN single point with band energies (32 atoms, 18 k-points, bands at 52 k-points): 77 s on 4 vCPUs (Intel Xeon 6975P-C).", "r²SCAN+SOC single point with band energies (32 atoms, 18 k-points, with a search for the band edges over many further k-points): 77 s on 16 vCPUs (Intel Xeon).", "Together these used 3.9 vCPU-hours and 4 s of an H100."]}}